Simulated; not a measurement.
{"material": "amorphous SiO₂/largely crystalline HfO₂ with an oxide layer of Yb", "family": "dipole layers between amorphous silica and largely crystalline hafnia", "design": {"dopant": "Yb", "codopant": null, "share": 50}, "added_cations_1e14_per_cm2": {"Yb": 7.26}, "method": "Learned potentials made this structure. NEP89 quenched the two films, and PET-MAD relaxed them, and then, with every mass set to 25 u, melted the middle of the stack at 5000 K, held it at 3200 K for 4.5 ps, cooled it to 1400 K in 9 ps and then to 100 K, and relaxed it. r²SCAN in VASP at 420 eV (PAW, Γ point, dipole correction) then relaxed it for up to 12 steps, towards 0.12 eV/Å. Atoms tagged 0 stayed where the potentials put them, and those tagged 2 moved as one body. A threshold shift is the vacuum step of a blank, which is the same stack with a layer of HfO₂, less this stack's. The learned potential is poor for open 4f shells, so it melted Lu in place of Yb, and only the DFT relaxation tells the two apart. There Yb is trivalent, with its 4f electrons held in the core, so their levels are left out of the gap. Our DFT code has no PAW file of Eu, Gd or Yb with 4f in the core, so VASP calculated these cells. The undoped ones are our DFT code's.", "check_against_measurements": "This method missed its check: for six elements, differences between mean shifts were 0.32 V off, where 0.25 was allowed and predicting no change gives 0.44. That supports a large change's direction, and not its size. The other quantities are unchecked. No measured shift was compared for Yb.", "limits": "There is no silicon channel, gate metal or fixed charge, and the layer was put at the interface by hand. The potentials have no explicit long-range electrostatics. PET-MAD's energies favour large dipoles more than r²SCAN's do, so it probably exaggerates differences between layers. The slab's free faces can set its gap. The melt's height is fixed by an assumed volume for each oxide, which the added thickness mostly repeats.", "note": "This is one small glass. Its step scatters from glass to glass by 0.6 to 1.2 V, depending on the layer, so only the mean of many is a prediction. A state's shares are of its weight inside VASP's PAW spheres, and another division would give other shares.", "zero_of_the_shifts": "The blank only adds HfO₂ to HfO₂, which should shift nothing, yet its vacuum step lies 0.26 ± 0.05 V from that of the stack with no layer, for an unknown cause. So the zero of these shifts is unsure by about that much, and those from the blank were mostly more negative than the measured ones.", "threshold_shift_of_all_cells_V": {"mean": -0.272, "standard_error": 0.088, "cells": 127, "mean_from_the_stack_with_no_layer": -0.004}, "r2SCAN": {"vacuum_step_hafnia_less_silica_eV": -0.043, "slab_gap_eV": 4.166, "highest_filled_state_shares": {"O": 0.95, "Si": 0.0, "Hf": 0.05, "Yb": 0.0}, "lowest_empty_state_shares": {"O": 0.47, "Si": 0.27, "Hf": 0.03, "Yb": 0.23}, "threshold_shift_V": -1.323, "largest_force_left_eV_per_angstrom": 0.101, "dopants": {"Yb": {"effective_coordination_number": 5.17, "oxygen_bond_angstrom": 2.195, "share_of_its_oxygens_on_Si": 0.52, "share_of_its_oxygens_on_Hf": 0.58}}, "Si_O_Si_bridges": 38, "oxygens_on_one_Si": 20, "O_O_bonds": 0}, "structure_from_the_learned_potentials": {"cell_angstrom": [10.5, 10.5, 29.0], "elements": "O O O O O Si Si O Si Si Si Si O O O O O O Si O O O Si O Si Si O Si Si O O O O O O Si O O O O Si O O O O Si Si Si O O O Si Si Si O O O O O O O Si O O O Si O O Si Si O O Hf O O O Hf Hf O O O O Hf O O Hf O O Hf O Hf O O O Hf O O O O O Hf Hf O O O O O O O Hf O O O O O O O Hf Hf Hf Hf O O O O O Hf O O Hf Hf O O Hf Hf O O Hf Hf O Hf Hf O O Yb O Yb O O Yb Yb Yb O Yb O Yb O Yb O O O O O O", "tags": "00011101110100101100001110110011101000110001010010101100001001111000111112211211212111211122221112222112222221121112112221112222221211211211122111111111111111111111", "positions_angstrom": [[0.65, 7.372, 8.591], [7.923, 1.244, 8.82], [8.606, 9.774, 5.807], [10.391, 10.237, 13.225], [3.146, 9.182, 9.831], [7.142, 7.321, 9.868], [7.054, 9.508, 6.25], [6.983, 6.352, 11.149], [8.338, 2.792, 9.168], [4.354, 2.516, 16.904], [3.577, 5.791, 7.182], [1.374, 7.011, 16.585], [9.646, 9.429, 8.115], [1.666, 3.479, 5.255], [8.664, 7.985, 10.062], [0.365, 2.667, 7.353], [0.468, 3.097, 12.246], [3.655, 6.702, 10.809], [6.63, 6.561, 6.985], [2.725, 1.775, 6.877], [2.504, 6.864, 6.583], [7.392, 6.573, 8.43], [1.481, 9.93, 12.996], [1.77, 0.334, 11.542], [7.297, 2.99, 13.653], [6.426, 0.661, 8.557], [5.714, 8.15, 9.846], [0.178, 4.053, 10.876], [10.016, 9.482, 6.547], [9.395, 3.806, 5.482], [9.852, 2.851, 9.945], [9.676, 5.25, 10.992], [2.429, 0.034, 14.183], [0.58, 0.2, 6.364], [6.281, 2.174, 12.632], [1.262, 1.297, 7.366], [8.175, 3.65, 7.795], [7.003, 2.709, 5.556], [7.275, 3.048, 10.398], [4.207, 4.272, 10.829], [0.353, 3.848, 6.206], [1.536, 0.612, 8.795], [5.041, 6.431, 7.274], [5.757, 0.859, 10.055], [3.737, 4.37, 6.436], [4.266, 8.273, 10.677], [5.783, 1.675, 5.865], [3.136, 2.977, 5.871], [7.969, 0.62, 11.435], [4.432, 2.27, 5.138], [1.546, 7.264, 18.281], [7.929, 3.869, 6.209], [3.102, 5.221, 10.194], [1.83, 10.089, 10.061], [6.676, 9.743, 7.823], [6.801, 7.912, 6.08], [5.627, 1.62, 7.5], [6.175, 0.134, 5.424], [6.856, 6.03, 16.253], [0.434, 5.36, 6.823], [0.163, 8.031, 6.13], [10.036, 8.389, 9.275], [0.414, 9.272, 10.314], [7.052, 4.227, 18.867], [4.494, 8.842, 12.124], [0.928, 6.899, 7.036], [2.892, 5.455, 8.614], [7.207, 5.324, 6.098], [6.758, 1.623, 11.146], [10.292, 3.401, 13.775], [1.632, 4.593, 10.514], [9.233, 3.577, 16.866], [9.335, 1.569, 16.323], [1.509, 0.194, 21.849], [10.253, 8.3, 23.859], [4.773, 6.906, 18.126], [6.543, 7.457, 14.934], [3.256, 1.611, 22.332], [1.755, 8.372, 12.953], [10.268, 1.468, 20.235], [6.758, 0.241, 23.804], [8.137, 0.427, 15.172], [10.254, 6.86, 22.336], [8.881, 2.529, 13.339], [5.292, 9.01, 15.199], [8.532, 5.263, 19.723], [5.005, 7.974, 22.045], [0.12, 9.69, 19.22], [1.542, 0.565, 19.439], [5.192, 3.89, 16.865], [5.006, 9.447, 23.434], [8.517, 5.446, 21.85], [3.256, 0.242, 23.805], [8.502, 7.972, 22.048], [0.94, 3.79, 17.478], [10.428, 4.482, 19.156], [8.151, 0.985, 17.807], [6.752, 8.3, 23.862], [5.005, 2.725, 22.042], [6.757, 5.49, 23.804], [5.006, 4.197, 23.433], [9.916, 7.999, 18.512], [6.777, 6.504, 20.159], [10.258, 5.491, 23.809], [3.256, 5.492, 23.807], [3.256, 8.302, 23.86], [8.517, 0.194, 21.85], [1.508, 5.444, 21.85], [10.258, 0.24, 23.807], [3.504, 8.487, 18.107], [0.171, 0.086, 15.94], [8.506, 2.723, 22.047], [2.503, 4.421, 18.756], [3.203, 9.52, 19.763], [4.485, 1.301, 15.817], [1.505, 7.972, 22.049], [8.611, 6.453, 18.165], [7.206, 4.212, 16.83], [3.254, 6.862, 22.334], [6.753, 6.861, 22.336], [1.506, 9.447, 23.435], [5.027, 6.617, 13.819], [0.703, 1.753, 17.741], [6.77, 1.062, 20.225], [5.01, 0.198, 21.849], [10.258, 3.05, 23.856], [8.506, 9.446, 23.434], [6.754, 3.051, 23.858], [1.509, 2.723, 22.045], [1.508, 4.196, 23.434], [8.623, 0.361, 19.672], [3.258, 3.05, 23.859], [2.526, 10.318, 17.518], [1.546, 5.745, 19.804], [6.755, 1.613, 22.334], [10.212, 6.824, 20.2], [8.223, 8.948, 19.179], [8.509, 4.196, 23.434], [4.85, 0.45, 19.695], [5.352, 9.536, 18.19], [2.023, 0.946, 15.984], [10.257, 1.609, 22.333], [5.007, 5.447, 21.848], [2.734, 2.798, 16.697], [4.928, 5.319, 19.527], [3.297, 6.584, 20.267], [6.288, 0.072, 16.308], [8.158, 7.703, 13.803], [7.116, 4.556, 13.217], [9.328, 9.178, 14.986], [6.771, 7.684, 18.195], [5.407, 5.37, 12.138], [3.186, 1.546, 20.222], [3.64, 8.316, 14.006], [7.134, 2.855, 15.247], [8.678, 5.994, 12.632], [7.576, 8.64, 16.381], [9.884, 1.105, 11.744], [4.916, 1.805, 18.259], [2.696, 7.792, 16.087], [0.491, 2.584, 14.985], [1.215, 5.448, 16.345], [10.465, 7.846, 16.45], [9.943, 4.923, 13.926]]}, "structure_after_r2SCAN": {"cell_angstrom": [10.5, 10.5, 29.0], "elements": "O O O O O Si Si O Si Si Si Si O O O O O O Si O O O Si O Si Si O Si Si O O O O O O Si O O O O Si O O O O Si Si Si O O O Si Si Si O O O O O O O Si O O O Si O O Si Si O O Hf O O O Hf Hf O O O O Hf O O Hf O O Hf O Hf O O O Hf O O O O O Hf Hf O O O O O O O Hf O O O O O O O Hf Hf Hf Hf O O O O O Hf O O Hf Hf O O Hf Hf O O Hf Hf O Hf Hf O O Yb O Yb O O Yb Yb Yb O Yb O Yb O Yb O O O O O O", "tags": "00011101110100101100001110110011101000110001010010101100001001111000111112211211212111211122221112222112222221121112112221112222221211211211122111111111111111111111", "positions_angstrom": [[0.65, 7.372, 8.591], [7.923, 1.244, 8.82], [8.606, 9.774, 5.807], [10.341, 10.177, 13.123], [3.133, 9.162, 9.781], [7.125, 7.316, 9.866], [7.054, 9.508, 6.25], [6.942, 6.318, 11.119], [8.329, 2.793, 9.165], [4.275, 2.534, 16.733], [3.577, 5.791, 7.182], [1.27, 7.023, 16.459], [9.646, 9.429, 8.115], [1.666, 3.479, 5.255], [8.652, 7.976, 10.063], [0.365, 2.667, 7.353], [0.44, 3.089, 12.181], [3.66, 6.703, 10.792], [6.63, 6.561, 6.985], [2.725, 1.775, 6.877], [2.504, 6.864, 6.583], [7.392, 6.573, 8.43], [1.436, 9.885, 12.925], [1.76, 0.332, 11.516], [7.266, 2.986, 13.616], [6.426, 0.661, 8.557], [5.71, 8.157, 9.834], [0.154, 4.054, 10.825], [10.016, 9.482, 6.547], [9.395, 3.806, 5.482], [9.847, 2.836, 9.904], [9.617, 5.228, 10.896], [2.348, -0.03, 14.136], [0.58, 0.2, 6.364], [6.234, 2.194, 12.598], [1.262, 1.297, 7.366], [8.175, 3.65, 7.795], [7.003, 2.709, 5.556], [7.253, 3.05, 10.379], [4.171, 4.253, 10.817], [0.353, 3.848, 6.206], [1.536, 0.612, 8.795], [5.041, 6.431, 7.274], [5.735, 0.858, 10.037], [3.737, 4.37, 6.436], [4.255, 8.279, 10.656], [5.783, 1.675, 5.865], [3.136, 2.977, 5.871], [7.944, 0.633, 11.421], [4.432, 2.27, 5.138], [1.428, 7.285, 18.143], [7.929, 3.869, 6.209], [3.084, 5.231, 10.194], [1.83, 10.081, 10.048], [6.676, 9.743, 7.823], [6.801, 7.912, 6.08], [5.627, 1.62, 7.5], [6.175, 0.134, 5.424], [6.754, 6.055, 16.14], [0.434, 5.36, 6.823], [0.163, 8.031, 6.13], [10.028, 8.383, 9.278], [0.411, 9.272, 10.297], [6.984, 4.229, 18.715], [4.455, 8.896, 12.084], [0.928, 6.899, 7.036], [2.892, 5.455, 8.614], [7.207, 5.324, 6.098], [6.725, 1.624, 11.133], [10.275, 3.422, 13.704], [1.603, 4.638, 10.51], [9.148, 3.59, 16.703], [9.238, 1.587, 16.205], [1.391, 0.21, 21.658], [10.135, 8.315, 23.668], [4.668, 6.919, 17.988], [6.499, 7.495, 14.84], [3.138, 1.626, 22.142], [1.736, 8.333, 12.83], [10.149, 1.475, 20.061], [6.639, 0.257, 23.613], [8.055, 0.438, 15.038], [10.136, 6.875, 22.145], [8.852, 2.554, 13.29], [5.228, 9.026, 15.102], [8.442, 5.284, 19.563], [4.886, 7.99, 21.855], [0.001, 9.706, 19.046], [1.424, 0.563, 19.312], [5.119, 3.908, 16.71], [4.887, 9.463, 23.243], [8.398, 5.461, 21.659], [3.137, 0.257, 23.615], [8.384, 7.987, 21.857], [0.865, 3.79, 17.346], [10.321, 4.511, 18.993], [8.052, 0.98, 17.658], [6.633, 8.316, 23.671], [4.887, 2.741, 21.851], [6.639, 5.506, 23.614], [4.888, 4.212, 23.242], [9.792, 8.016, 18.363], [6.661, 6.507, 19.984], [10.14, 5.506, 23.618], [3.138, 5.508, 23.616], [3.138, 8.317, 23.669], [8.398, 0.21, 21.659], [1.39, 5.46, 21.659], [10.14, 0.255, 23.616], [3.393, 8.481, 18.014], [0.075, 0.11, 15.817], [8.388, 2.738, 21.856], [2.391, 4.426, 18.622], [3.098, 9.528, 19.642], [4.404, 1.327, 15.639], [1.387, 7.988, 21.858], [8.505, 6.473, 18.011], [7.124, 4.242, 16.712], [3.136, 6.877, 22.144], [6.635, 6.877, 22.145], [1.388, 9.462, 23.244], [4.986, 6.635, 13.732], [0.617, 1.767, 17.601], [6.657, 1.074, 20.05], [4.892, 0.214, 21.658], [10.139, 3.066, 23.666], [8.388, 9.461, 23.244], [6.636, 3.067, 23.668], [1.39, 2.738, 21.854], [1.39, 4.212, 23.243], [8.51, 0.356, 19.52], [3.14, 3.066, 23.668], [2.43, 10.314, 17.408], [1.426, 5.762, 19.637], [6.637, 1.628, 22.143], [10.097, 6.842, 20.031], [8.113, 8.955, 19.038], [8.391, 4.212, 23.243], [4.745, 0.463, 19.519], [5.241, 9.535, 18.056], [1.929, 0.95, 15.894], [10.139, 1.625, 22.142], [4.889, 5.462, 21.657], [2.653, 2.809, 16.565], [4.806, 5.335, 19.378], [3.176, 6.608, 20.083], [6.204, 0.112, 16.19], [8.102, 7.712, 13.695], [7.114, 4.563, 13.195], [9.245, 9.198, 14.89], [6.659, 7.706, 18.061], [5.374, 5.328, 12.139], [3.08, 1.558, 20.032], [3.591, 8.309, 13.95], [7.062, 2.818, 15.197], [8.654, 6.008, 12.559], [7.507, 8.66, 16.256], [9.862, 1.103, 11.708], [4.853, 1.786, 18.065], [2.601, 7.796, 15.966], [0.462, 2.592, 14.9], [1.113, 5.458, 16.23], [10.364, 7.856, 16.307], [9.958, 4.956, 13.807]]}, "run_times": ["melt and quench of 2 cells with the learned potential PET-MAD, 64 runs (164 atoms): 2,050 to 5,884 s each on 4 vCPUs (AMD EPYC, Intel Xeon).", "r²SCAN relaxation in VASP, 128 runs (164 atoms): 921 to 14,231 s each on 16 vCPUs (AMD EPYC, Intel Xeon).", "HSE06 single point in VASP, 4 runs (164 atoms): 1,206 to 1,840 s each on 16 vCPUs (AMD EPYC)."]}